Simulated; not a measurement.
{"formula": "Ti6Pd5Pt", "space_group": "Cmmm", "property": "orbital make-up of the electronic states", "method": {"name": "r²SCAN, with Löwdin's projections of the states", "program": "our DFT code", "known_error": "In our tests on 61 crystals, our DFT code and VASP agreed within 0.05 eV on a centre and 1 point on a share nine times in ten, but another choice of orbitals often changes a share by 10 to 60% of itself, and typically moves a centre by 0.1 eV, or by 0.3 for an early metal's d and 0.7 for a metal's p."}, "notes": ["Our DFT code projects the states on free atoms' orbitals, made orthogonal by Löwdin's method, and our own script averages over energy, so counts and shares are approximate.", "A shell's centre is the mean energy of the middle 80% of its filled states, over all its element's atoms, and its marks are the means around their 10% and 90% points. Its count includes its share of the bonds, so a formally empty shell has one too.", "Energies are from the Fermi level, and states are counted down to −12 eV, or −17 for Ti 3d. A shell may have gaps between its marks, so its centre is a mean and needn't be a level. Weight in a distant band can pull a mark far out, and the centre too.", "Densities of states are of both spins, and are converged to about 5%, except beside narrow peaks and in dips. Those at the Fermi level are averaged over about 0.1 eV, so beside a steep edge they take in its tail.", "The rest of the states lies in shells that aren't named, such as most elements' outer s, or in no orbital, as between the atoms. Most metals' empty p shells aren't projected on, so their neighbours' counts and shares take in part of that weight.", "These states are calculated without spin–orbit coupling, which would split Pt 5d.", "The remaining notes are on the crystal's structure and ground state.", "r²SCAN can give a metal moments that are too large, or that the real one lacks, and can choose the wrong order."], "values": {"filled_shells": {"Ti 3d": {"electrons_per_atom": 2.8, "centre_eV": -1.87, "lower_mark_eV": -4.8, "upper_mark_eV": -0.2}, "Pd 4d": {"electrons_per_atom": 9.2, "centre_eV": -3.86, "lower_mark_eV": -5.1, "upper_mark_eV": -2.3}, "Pt 5d": {"electrons_per_atom": 8.9, "centre_eV": -4.16, "lower_mark_eV": -5.4, "upper_mark_eV": -2.4}}, "states_at_the_fermi_level_per_eV_per_atom": 0.78, "mean_states_per_eV_per_atom_in_ranges_from_the_fermi_level": {"−1.5 to 0 eV": 0.8, "−0.3 to 0 eV": 0.82, "0 to 0.3 eV": 0.79, "0 to 1.5 eV": 1.07}, "shares_at_the_fermi_level_percent": {"Ti 3d": 71, "Pd 4d": 13, "Pt 5d": 3, "the rest": 13}, "states_at_the_fermi_level_per_eV_per_atom_of_its_element": {"Ti 3d": 1.11, "Pd 4d": 0.25, "Pt 5d": 0.29}}, "structure": {"cell": {"a": 4.007, "b": 12.02, "c": 7.683}, "sites": [["Ti", "4k", 0, 0, 0.2518], ["Ti", "8n", 0, 0.3339, 0.2504], ["Pd", "2b", 0.5, 0, 0], ["Pd", "4i", 0, 0.1666, 0], ["Pd", "4j", 0, 0.1675, 0.5], ["Pt", "2c", 0.5, 0, 0.5]], "relaxed_in": "r²SCAN", "starting_structure": "a calculated one from the Alexandria database"}, "ground_state": {"method": "r²SCAN", "program": "our DFT code", "energy_above_hull_meV_per_atom": 26, "magnetic_order": "antiferromagnetic"}, "notes_on_the_results": {"notes": ["Within 1.5 eV of the Fermi level the density of states, per eV and atom and averaged over about 0.1 eV, is highest (1.42) at +1.10 eV. Within 1.5 eV of the Fermi level it is lowest (0.54) at the lower end of that range."]}, "run_times": {"this_property": ["Our DFT code, r²SCAN single point with density of states (12 atoms, 405 k-points, 2,601-point k-mesh for the density of states, spin-polarised): 4.0 min on 16 vCPUs (Intel Xeon)."]}}